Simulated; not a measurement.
{"formula": "Sr3Ir4Sn13", "space_group": "Pm-3n", "property": "vacancy", "of": {"defect": "Sn vacancy", "site": ["Sn", "2a", 0, 0, 0], "charge": 0}, "method": {"name": "r²SCAN supercell, relaxed in a fixed cell", "program": "dft", "known_error": "In 25 pure metals the vacancy's energy was 0.3 eV from the measured one on average and up to 1.1 eV off; no alloy or metallic compound was checked, and of magnetic compounds only two oxides, whose O vacancies were 0.3 and 0.9 eV too high."}, "notes": ["It is in a supercell of 80 atoms that repeats every 14.0 Å.", "An element's sites are numbered in the order in which the structure lists them.", "The values leave out spin–orbit coupling."], "caution": "Some of these results are doubtful; see the notes after them.", "structure": {"cell": {"a": 9.872}, "sites": [["Sr", "6c", 0.25, 0, 0.5], ["Ir", "8e", 0.25, 0.25, 0.25], ["Sn", "2a", 0, 0, 0], ["Sn", "24k", 0, 0.1524, 0.2989]], "relaxed_in": "r²SCAN", "starting_structure": "a calculated one from the Materials Project"}, "values": {"formation_energy_with_its_atom_put_in_its_element_eV": -0.02, "the_same_with_no_atom_moved_eV": 0.15, "element_as": "grey Sn (space group Fd-3m)", "change_of_net_moment_muB": 0.0}, "ground_state": {"method": "r²SCAN", "program": "dft", "energy_above_hull_meV_per_atom": 0, "magnetic_order": "none"}, "notes_on_the_results": {"notes": ["Another defect let the crystal relax to a form that is 3 meV per atom lower, so the crystal may be unstable, though in a metal so small a gain may come from the sampling of k-points.", "Of the sites that DFT relaxed, the cheapest is Sn1. Since its energy is below zero, the perfect crystal would give up some Sn to the element. The energy with no atom moved is rough, since it adds the gain by relaxing as found on the relaxation's coarser k-points.", "Relaxing moves the nearest atoms: 12 Sn by 0.10 Å outwards.", "The final run's finer k-points lowered the vacancy's energy by 0.10 eV, which is included. A learned potential (PET-OMat) gave DFT its first guess, and found no other low minimum by pushing the atoms around this vacancy. A further site was relaxed only with that potential, which puts Sn2 higher, though it can misrank them."]}, "run_times": {"this_property": ["The learned potential PET-OMat, relaxations of a supercell with a vacancy (79 atoms, 2 defect positions): 35 s on 16 vCPUs (AMD EPYC).", "r²SCAN relaxation in a fixed cell, 2 runs (2×2×2 k-mesh): 22 s (79 atoms, 5 steps) and 29 s (80 atoms, 4 steps) on 16 vCPUs (Intel Xeon).", "r²SCAN single point, 5 runs: from 31 s (79 atoms, 2×2×2 k-mesh) to 2.3 min (79 atoms, 5×5×5 k-mesh) on 16 vCPUs (Intel Xeon), summing to 5.5 min.", "r²SCAN single point (40 atoms, 16 k-points): 33 s on 4 vCPUs (Intel Xeon).", "Together these used 1.9 vCPU-hours.", "Its runs, timed or not, include those on the perfect crystal, but not any shared ones behind its element's energy."]}}